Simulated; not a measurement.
{"formula": "Ti5Si3", "space_group": "P6_3/mcm", "property": "the elastic constants, and the bulk, shear and Young's moduli", "method": {"name": "small strains, starting from the crystal as relaxed in LAK", "program": "VASP 6.6.1", "run_in": "LAK", "as_run": ["VASP strained the relaxed crystal, in LAK."], "in_general": "The cell is strained slightly along each independent direction, its atoms are relaxed, and the elastic constants are read from the stresses, in the ground state's own method and magnetic order. The moduli are Hill's means for a dense polycrystal at 0 K. They say how a perfect crystal gives at first, and nothing of when it yields or breaks. Our DFT code, VASP or ABINIT gives the forces and stresses, and our own scripts fit the constants to them. Outside our DFT code they also relax the atoms, and they correct VASP's stress for its cutoff."}, "notes": ["VASP strained the relaxed crystal, in LAK."], "values": {"bulk_modulus_in_GPa": 150, "shear_modulus_in_GPa": 106, "Young's_modulus_in_GPa": 258}, "structure": {"cell": {"a": 7.491, "c": 5.149}, "sites": [["Ti", "4d", "1/3", "2/3", 0], ["Ti", "6g", 0.2504, 0, 0.25], ["Si", "6g", 0.6074, 0, 0.25]], "relaxed_in": "LAK", "starting_structure": "a measured one from the Crystallography Open Database"}, "notes_on_the_results": {"notes": ["Elastic constants in GPa (atoms relaxed under strains of about 2%, x along a and y in the plane of a and b): C₁₁ = 307, C₁₂ = 115, C₁₃ = 54.2, C₃₃ = 294, C₄₄ = 105.", "A polycrystal, by Hill's mean: bulk modulus 150 GPa, shear modulus 106 GPa, Young's modulus 258 GPa, Poisson's ratio 0.21."]}, "run_times": {"this_calculation": ["The learned potential PET-OMat, finite-difference Hessian to precondition DFT's relaxation, 4 runs (16 atoms): 8 s each on 4 vCPUs (AMD EPYC), summing to 32 s.", "VASP, LAK relaxation in a fixed cell for the elastic constants, 2 runs (16 atoms, 704 k-points, 3 steps): 11 to 19 min each on 16 vCPUs.", "VASP, LAK relaxation in a fixed cell for the elastic constants, 2 runs (16 atoms, 704 k-points): 27 min (3 steps) and 78 min (5 steps) on 32 vCPUs.", "Together these used 64 vCPU-hours."]}}